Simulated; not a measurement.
{"formula": "Ca4SbAsO", "space_group": "I4mm", "property": "Seebeck coefficient against doping and temperature", "of": {"carriers": "holes"}, "method": {"name": "Boltzmann equation at a constant relaxation time, on r²SCAN's bands with spin–orbit coupling", "program": "The DFT code and BoltzTraP2 26.3.1", "known_error": "In our only tests with gaps over 1 eV in r²SCAN, on three oxides and TiCoSb, whose gaps reach 2.2 eV, it fell short of all 14 measured coefficients, typically by a third. Our checks add no k-points between the lines that a note describes, so a value can occasionally be off by several times what they show, above all where many bands cross near an edge, as in a supercell."}, "notes": ["Each mass is that of one parabolic band with as many holes and the same conductivity or Seebeck coefficient.", "The values without an axis are for grains of all orientations side by side.", "While one sign of carrier conducts, the coefficient depends on how the relaxation time changes with energy, and not on its length. The second set of values has scattering in proportion to the density of states, which in doped crystals missed measurements by more, nearly always falling short, and sometimes had the wrong sign.", "Doping only moves the Fermi level in the static crystal's bands, which is crude at 10²¹ per cm³. Phonon drag and polarons are left out, and whether the crystal can be so doped or so heated isn't calculated.", "The remaining notes are on the crystal's structure and ground state.", "The gap in r²SCAN is typically 20 to 30% too narrow, by our tests.", "With spin–orbit coupling a gap in r²SCAN is usually too narrow, so it needn't be nearer the real one than the gap without."], "structure": {"cell": {"a": 4.594, "c": 16.121}, "sites": [["Ca", "2a", 0, 0, 0], ["Ca", "2a", 0, 0, 0.3458], ["Ca", "4b", 0, 0.5, 0.1581], ["Sb", "2a", 0, 0, 0.8026], ["As", "2a", 0, 0, 0.5286], ["O", "2a", 0, 0, 0.1462]], "relaxed_in": "r²SCAN", "starting_structure": "a calculated one, made by putting other elements into a structure from the Materials Project or the Crystallography Open Database and relaxing it with the learned potential PET-OMat"}, "values": {"net_doping_per_cm3": [1e+18, 1e+19, 1e+20, 1e+21], "seebeck_coefficient_microvolt_per_K": {"300 K": [407, 221, 100, 32], "600 K": [538, 344, 178, 66], "900 K": [616, 420, 236, 98]}, "seebeck_coefficient_with_scattering_by_density_of_states_microvolt_per_K": {"300 K": [335, 150, 32, 1], "600 K": [441, 247, 87, 7], "900 K": [511, 316, 137, 20]}, "seebeck_coefficient_by_axis_microvolt_per_K": {"a": {"300 K": [405, 220, 98, 33], "600 K": [536, 342, 177, 67], "900 K": [616, 420, 236, 100]}, "c": {"300 K": [423, 238, 112, 26], "600 K": [552, 358, 183, 55], "900 K": [619, 422, 234, 83]}}, "conductivity_over_relaxation_time_1e18_per_ohm_m_s": {"300 K": [0.062, 0.59, 4.8, 31], "600 K": [0.049, 0.49, 4.4, 29], "900 K": [0.041, 0.41, 3.8, 27]}, "conductivity_over_relaxation_time_by_axis_1e18_per_ohm_m_s": {"a": {"300 K": [0.084, 0.8, 6.3, 41], "600 K": [0.066, 0.65, 5.8, 39], "900 K": [0.055, 0.54, 5.1, 36]}, "c": {"300 K": [0.018, 0.18, 1.7, 11], "600 K": [0.016, 0.16, 1.6, 10], "900 K": [0.014, 0.14, 1.3, 9.1]}}, "undoped_seebeck_coefficient_microvolt_per_K": {"600 K": -304, "900 K": -222}, "undoped_seebeck_coefficient_with_scattering_by_density_of_states_microvolt_per_K": {"600 K": -696, "900 K": -532}, "undoped_seebeck_coefficient_by_axis_microvolt_per_K": {"a": {"600 K": -317, "900 K": -235}, "c": {"600 K": -182, "900 K": -109}}, "undoped_conductivity_over_relaxation_time_1e18_per_ohm_m_s": {"600 K": 5.7e-06, "900 K": 0.0009}, "undoped_conductivity_over_relaxation_time_by_axis_1e18_per_ohm_m_s": {"a": {"600 K": 7.7e-06, "900 K": 0.0012}, "c": {"600 K": 1.7e-06, "900 K": 0.00027}}, "undoped_carriers_of_each_sign_per_cm3": {"600 K": 43000000000000.0, "900 K": 7900000000000000.0}, "fermi_level_below_the_valence_band_top_eV": {"300 K": [-0.06, 0.01, 0.12, 0.35], "600 K": [-0.18, -0.06, 0.09, 0.34], "900 K": [-0.34, -0.16, 0.03, 0.31]}, "conductivity_mass_in_electron_masses": {"300 K": [0.45, 0.48, 0.59, 0.91], "600 K": [0.57, 0.58, 0.65, 0.96], "900 K": [0.69, 0.69, 0.74, 1.0]}, "seebeck_mass_in_electron_masses": {"300 K": [0.51, 0.53, 0.77, 1.1], "600 K": [0.71, 0.72, 0.85, 1.1], "900 K": [0.86, 0.87, 0.94, 1.2]}, "highest_power_factor_over_relaxation_time_1e10_W_per_m_K2_s": {"300 K": 5.3, "600 K": 16, "900 K": 28}, "doping_at_that_power_factor_per_cm3": {"300 K": 2e+20, "600 K": 3e+20, "900 K": 5e+20}, "seebeck_coefficient_at_that_power_factor_microvolt_per_K": {"300 K": 77, "600 K": 120, "900 K": 137}, "with_a_coefficient_of_at_least_100_microvolt_per_K": {"highest_power_factor_over_relaxation_time_1e10_W_per_m_K2_s": {"300 K": 4.7}, "doping_at_that_power_factor_per_cm3": {"300 K": 1e+20}, "seebeck_coefficient_at_that_power_factor_microvolt_per_K": {"300 K": 101}}, "gap_of_these_bands_eV": 1.37}, "ground_state": {"method": "r²SCAN", "program": "dft", "energy_above_hull_meV_per_atom": 1, "magnetic_order": "none"}, "notes_on_the_results": {"notes": ["The bands have a gap of 1.37 eV, against a gap of 1.50 eV without spin–orbit coupling.", "Within 0.3 eV of their top, the valence bands have maxima at Γ (one valley) and at Γ (one valley, 0.12 eV lower).", "The sums count the calculated bands' states within 1.2 eV of the band edges, with BoltzTraP2's limit on the Fermi function's argument (fd._FD_XMAX) set to 60. For the second set, our script finds the mean squared velocity at each energy in bins of 0.005 meV, on up to eight randomly shifted k-meshes.", "BoltzTraP2 interpolated the bands from 210 k-points that symmetry leaves distinct, and misses further points near the edges by about 1 meV. The crystal's lattice planes lie up to 8.1 Å apart, so each k-point near a band edge was put on a line of 12 across the zone, at right angles to those planes. As a check, the sums were repeated with lines of half as many, and with a Fourier series that is smoother from one line to the next, each time with other random shifts. That changes the given tables of Seebeck coefficients and conductivities by 3% or less, with a coefficient's size taken as at least 86 μV/K and at most 500.", "The undoped values hang on the gap, and the coefficient above all on the assumption that electrons and holes have the same relaxation time. At 600 and 900 K they hold only for a perfect crystal, since a real one's defects can outnumber so few carriers. At 300 K so few carriers cross the gap that they aren't given.", "The highest power factor is sought among the dopings of 10¹⁷ to 10²¹ per cm³ that give the coefficient the carriers' own sign, and leave the Fermi level within 0.5 eV of the gap. At 300 K its coefficient is under 100 μV/K in size, so the carriers' own conduction of heat would leave a poor thermoelectric."]}, "run_times": {"this_property": ["r²SCAN+SOC single point with band energies, 3 runs (7 atoms, 75 k-points): from 12 s (bands at 30 k-points) to 17 s (bands at 48 k-points) on 16 vCPUs (AMD EPYC), summing to 45 s.", "r²SCAN+SOC single point with band energies (7 atoms, 75 k-points, bands at 114 k-points): 2.5 min on 4 vCPUs (Intel Xeon).", "BoltzTraP2, band interpolation and Boltzmann transport, 3 runs (7 atoms, 18 bands): from 21 s (152 irreducible k-points) to 23 s (210 irreducible k-points) on 4 vCPUs (AMD EPYC), summing to 65 s.", "BoltzTraP2, band interpolation and search for valleys (7 atoms, 18 bands, 102 irreducible k-points): 3 s on 4 vCPUs (Intel Xeon).", "Together these used 27 vCPU-minutes."]}}